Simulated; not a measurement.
{"formula": "Ce4Si2O7S3", "space_group": "I4_1/amd", "property": "altermagnetism and spin splitting", "method": {"name": "r²SCAN", "program": "dft", "known_error": "Its classing of a given order agreed with a second analysis for all 137 antiferromagnets in our tests, and r²SCAN overstated the largest splitting by 40% in the one metal that we set against photoemission (Yang et al., arXiv:2405.12575)."}, "notes": ["These values belong to the calculated collinear order, which may well not be the real one, and another order would have others.", "The remaining notes are on the crystal's structure and ground state.", "r²SCAN leaves the 4f electron of trivalent Ce at the Fermi level, which can make an insulator a metal. A partly filled 4f shell has several states in r²SCAN, and a calculation can end in one that is up to 0.1 eV per atom above the lowest.", "Beside the open 4f shell of trivalent Ce, Eu or Yb, the gap in r²SCAN usually opens at the 4f levels, and was 4 to 8 times too narrow in our tests on five oxides.", "r²SCAN can choose the wrong magnetic order, or give one to a crystal that really has none."], "caution": "The crystal's structure or ground state is in some doubt; see the notes after the results.", "values": {"is_altermagnet": true, "largest_spin_moment_within_a_sphere_μB": 0.95, "wave_type": "d", "mean_splitting_in_the_top_1_eV_of_filled_states_eV": 0.001, "mean_splitting_in_the_bottom_1_eV_of_empty_states_eV": 0.004, "largest_splitting_in_those_filled_states_eV": 0.006, "is_clearly_below_other_sorts_of_order": false, "best_other_order_less_best_altermagnet_meV_per_magnetic_atom": 0.1}, "structure": {"origin_choice": 2, "cell": {"a": 12.065, "c": 14.293}, "sites": [["Ce", "16g", 0.171, 0.421, 0.875], ["Ce", "16h", 0, 0.0127, 0.3419], ["Si", "16h", 0, 0.1266, 0.0971], ["O", "8e", 0, 0.25, 0.1446], ["O", "16h", 0, 0.025, 0.1738], ["O", "32i", 0.1173, 0.1104, 0.043], ["S", "4a", 0, 0.75, 0.125], ["S", "4b", 0, 0.25, 0.375], ["S", "16f", 0.3508, 0, 0]], "relaxed_in": "r²SCAN", "starting_structure": "a measured one from the Crystallography Open Database"}, "ground_state": {"method": "r²SCAN", "program": "dft", "energy_above_hull_meV_per_atom": 0, "magnetic_order": "antiferromagnetic", "kind_of_order_is_decided_in_this_method": false}, "notes_on_the_results": {"notes": ["In the calculated order, spins are opposed in 1/4 of the Ce1–Ce2 pairs at 3.88 Å and in half of the Ce1–Ce1 pairs at 4.05 Å. An element's sites are numbered as they come in the structure. The real crystal's pattern can be another.", "It is an altermagnet, of d-wave type. No translation or inversion takes one spin's atoms to the other's, but a twofold rotation does. So the two spins' bands are split, with a sign that changes across two surfaces through Γ. Of the orders that were searched, the best that isn't an altermagnet lies within 1 meV per Ce of it, which is too close to rank. An order that alternates from cell to cell is no altermagnet. For each of the 5 distinct ways to double the cell, the one that is most like this order was also run, with no atom moved from this order's own relaxed structure. The lowest of those, which alternates across the (101) planes, lies within 1 meV per Ce of it, which is too close to rank. Of the others, 1 couldn't be compared. The energy that is given for the best other order counts the lowest of the doubled cells too.", "The splittings leave out spin–orbit coupling, and are between each band and the same band of the other spin at its k-point. A mean splitting is over a mesh of 251 k-points that is skewed to keep off the planes where symmetry allows no splitting. The largest splitting found in the top 1 eV of the filled states is 0.006 eV, between −0.36 and −0.35 eV from the valence top, at the zone-boundary point k = (0.5, 0, 0.5). Bands are paired in order of energy, which understates a splitting where they cross. Here k is in the reciprocal axes of the conventional cell.", "The remaining notes are on the crystal's structure and ground state.", "The magnetic order is undecided, since the lowest states are too close to rank with confidence.", "The gap depends on the order: in r²SCAN and on the same k-points, another state, with a net moment of 2.0 μB per formula unit, has a gap that is 0.07 eV narrower.", "The magnetic order is in doubt, since the runs that ranked the orders may have filled the orbitals differently.", "In its magnetic order, a distortion shifts atoms by up to 0.06 Å, which is averaged out in the structure that is given."]}, "run_times": {"this_property": ["r²SCAN single point with band energies (64 atoms, 45 k-points, bands at 125 k-points, spin-polarised): 5.6 min on 16 vCPUs (AMD EPYC).", "r²SCAN single point, 5 runs (spin-polarised): from 2.3 min (64 atoms, 32 k-points) to 21 min (128 atoms, 16 k-points) on 16 vCPUs, summing to 51 min.", "r²SCAN single point, with its SCF unconverged, 2 runs (128 atoms, 16 k-points, spin-polarised): 2.7 to 6.3 h each on 16 vCPUs.", "r²SCAN single point, out of memory (128 atoms, 16 k-points, spin-polarised): 6 s on 32 vCPUs (Intel Xeon).", "Together these used 160 vCPU-hours."]}}